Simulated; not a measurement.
{"material": "AgNb₀.₇₅Sb₀.₂₅O₃/CaHfO₃ on SrTiO₃(001)", "family": "junctions of perovskite oxides", "design": {"substrate": "SrTiO3", "face": "001", "first": "AgNb0.75Sb0.25O3", "second": "CaHfO3"}, "junction": "AgNb₀.₇₅Sb₀.₂₅O₃/CaHfO₃ on SrTiO₃(001)", "structure": "perovskite", "substrate": "SrTiO₃", "face": "(001)", "method": {"program": "dft", "version": "0.2.0 for most permittivities and relaxations of superlattices", "settings": "PAW at 520 eV. Each layer is relaxed in r²SCAN as a strained bulk crystal. Its band edges are those of a dielectric-dependent hybrid, which is PBE0 with its share of exact exchange set once to the inverse of the layer's electronic permittivity in r²SCAN. r²SCAN adds the shifts from a finer k-mesh and from spin–orbit coupling. The potentials at the atoms of an r²SCAN superlattice line up the two layers, whose middles are held while the interfaces relax, and the barriers are the mean of its two interfaces'."}, "check_against_measurements": {"summary": "The barrier for holes was compared with five measured junctions (Schafranek et al., 2011; Treske et al., 2015; Baniecki et al., 2017; Kim et al., 2019; Hoffmann et al., 2026), which are too few for a verdict. Two of the five are photoemission values that their authors think 0.3 and 0.4 eV too small, and two more junctions were left out since laboratories disagree. Its mean error was 0.58 eV in a value, more than the measured values' mean size of 0.34 eV, and 0.43 eV in a change between two junctions, which beats predicting no change (0.73 eV) only through one of the five. Two barriers calculated as 1.1 eV were measured as 0.16 and 0.30 eV, and one calculated as −0.54 eV as 0.15 eV. HSE06, which hadn't been chosen beforehand, did better on the same five, with 0.37 eV in a value and 0.16 eV in a change. The barrier for electrons did worse than predicting no change, with a mean error of 1.2 eV on six junctions, whose values were derived from valence offsets and gaps, or from tunnelling fits that their authors call underestimates (Kim et al., 2017 and 2019; Cho et al., 2021). Alloys and the gaps are unchecked.", "properties": {"barrier for holes": {"bar": "missed, with too few cases, an error in a change of 0.43 eV, against a bar of 0.35 and 0.73 for predicting no change, and an error in a value of 0.58 eV, against a bar of 0.17", "least_change_taken_as_resolved": "0.75 eV"}}, "failed": {"barrier for electrons": "an error in a change of 0.83 eV, against a bar of 0.13 and 0.27 for predicting no change"}}, "warnings": "An alloy is one small ordered cell, the interfaces are undoped, and the atoms don't vibrate. Whether a layer could be grown, or would relax its strain, separate or take another structure, is untested. Each bulk layer keeps a centre of inversion, so a ferroelectric is calculated unpolarised. The superlattice's free planes can polarise. In five junctions with a titanate, barring their moves in the plane changed the r²SCAN line-up by up to 0.05 eV. Relaxed in the DFT code's r²SCAN, eleven alloys' lattice constants lay from 0.1% below to 0.8% above the interpolated ones, so an alloy's strains can be out by that much. Two B cations in equal amounts are in rock-salt order, whose gap may be far from a random alloy's. The layers share an AO plane at one interface and a BO₂ plane at the other, and the barriers are the mean of the two. Those planes leave no charge even where the cations' valences differ, so any electron gas is left out.", "definitions": "The barrier for electrons is the second layer's conduction edge less the first's, and that for holes is the first's valence edge less the second's. Of the four methods, the last is the result, and the only one that the check against measurements speaks of. The substrate only sets the lattice in the plane. Strain is positive under tension, against a lattice that in an alloy is interpolated linearly between calculated ones.", "barriers_from_the_first_layer_into_the_second_eV": {"r²SCAN": {"electrons": 2.859, "holes": 0.402}, "HSE06": {"electrons": 3.076, "holes": 0.31}, "dielectric-dependent hybrid": {"electrons": 3.278, "holes": 0.843}, "that hybrid with spin–orbit coupling": {"electrons": 3.256, "holes": 0.899}}, "calculated_alignment": "straddling (type I)", "layers": [{"material": "AgNb₀.₇₅Sb₀.₂₅O₃", "is_an_ordered_model_of_an_alloy": true, "strains_along_the_cell_vectors_in_the_plane_percent": [-0.41, -0.41], "principal_strains_in_the_plane_percent": [-0.41, -0.41], "strain_along_the_growth_percent": 0.22, "mean_bonds_A": {"Nb–O": 1.989, "Sb–O": 1.984}, "mean_B_O_B_angles_degrees": {"in the plane": 159.1, "across the plane": 161.2}, "electronic_permittivity_r2scan": 6.3, "share_of_exact_exchange": 0.159, "orbitals_of_the_edges_r2scan": {"valence": {"O 2p": 0.424, "Ag 4d": 0.57}, "conduction": {"Nb 4d": 0.971, "Ag 4d": 0.023}}, "gap_eV": {"r²SCAN": 1.667, "HSE06": 2.68, "dielectric-dependent hybrid": 2.64, "that hybrid with spin–orbit coupling": 2.557}, "structure_before_relaxing_A": {"symbols": ["O", "O", "O", "O", "O", "O", "O", "O", "O", "O", "O", "O", "Nb", "Nb", "Nb", "Sb", "Ag", "Ag", "Ag", "Ag"], "cell": [[5.524, 0.0, 0.0], [0.0, 5.524, 0.0], [0.0, 0.0, 7.86358]], "positions": [[1.2429, 1.5191, -0.196606], [4.0049, 1.2429, 0.196606], [1.5191, 4.2811, -0.196606], [4.2811, 4.0049, 0.196606], [0.276177, 0.0, 1.965895], [2.485823, 2.762, 1.965895], [1.5191, 1.2429, 4.128395], [4.2811, 1.5191, 3.735184], [1.2429, 4.0049, 4.128395], [4.0049, 4.2811, 3.735184], [-0.276177, 0.0, 5.897685], [3.038177, 2.762, 5.897685], [0.0, 0.0, 0.0], [2.762, 2.762, 0.0], [0.0, 0.0, 3.93179], [2.762, 2.762, 3.93179], [2.762, 0.0, 1.965895], [0.0, 2.762, 1.965895], [2.762, 0.0, 5.897685], [0.0, 2.762, 5.897685]]}, "structure_after_relaxing_A": {"symbols": ["O", "O", "O", "O", "O", "O", "O", "O", "O", "O", "O", "O", "Nb", "Nb", "Nb", "Sb", "Ag", "Ag", "Ag", "Ag"], "cell": [[5.524, 0.0, 0.0], [0.0, 5.524, 0.0], [-0.002428, 0.130893, 7.861298]], "positions": [[1.183358, 1.707488, 7.640746], [3.945773, 1.186802, 0.220686], [1.5758, 4.468091, 7.640612], [4.338214, 3.947405, 0.220552], [0.309577, 0.037678, 1.967102], [2.421971, 2.797934, 1.971889], [1.580005, 1.255586, 4.174734], [4.332573, 1.642536, 3.689177], [1.188999, 4.012357, 4.17212], [3.941568, 4.399307, 3.686564], [5.211995, 0.093215, 5.894196], [3.099601, 2.856959, 5.889409], [-0.0, -0.0, 0.0], [2.762, 2.762, -0.0], [-0.001214, 0.065447, 3.930649], [2.760786, 2.827447, 3.930649], [2.741198, 0.033481, 1.953352], [0.001114, 2.804661, 1.961879], [2.780374, 0.097412, 5.907946], [-0.003542, 2.850232, 5.899419]]}}, {"material": "CaHfO₃", "is_an_ordered_model_of_an_alloy": false, "strains_along_the_cell_vectors_in_the_plane_percent": [-2.07, -2.07], "principal_strains_in_the_plane_percent": [-2.07, -2.07], "strain_along_the_growth_percent": 1.29, "mean_bonds_A": {"Hf–O": 2.067}, "mean_B_O_B_angles_degrees": {"in the plane": 144.8, "across the plane": 147.7}, "electronic_permittivity_r2scan": 4.1, "share_of_exact_exchange": 0.244, "orbitals_of_the_edges_r2scan": {"valence": {"O 2p": 0.979, "Hf 5p": 0.008, "Hf 4f": 0.01}, "conduction": {"O 2p": 0.039, "Hf 5d": 0.961}}, "gap_eV": {"r²SCAN": 4.928, "HSE06": 6.066, "dielectric-dependent hybrid": 6.76, "that hybrid with spin–orbit coupling": 6.712}, "structure_before_relaxing_A": {"symbols": ["O", "O", "O", "O", "O", "O", "O", "O", "O", "O", "O", "O", "Hf", "Hf", "Hf", "Hf", "Ca", "Ca", "Ca", "Ca"], "cell": [[5.524, 0.0, 0.0], [0.0, 5.524, 0.0], [0.0, 0.0, 8.077948]], "positions": [[1.2429, 1.5191, -0.201963], [4.0049, 1.2429, 0.201963], [1.5191, 4.2811, -0.201963], [4.2811, 4.0049, 0.201963], [0.27618, 0.0, 2.019487], [2.48582, 2.762, 2.019487], [1.2429, 1.5191, 4.240937], [4.0049, 1.2429, 3.837011], [1.5191, 4.2811, 4.240937], [4.2811, 4.0049, 3.837011], [-0.27618, 0.0, 6.058461], [3.03818, 2.762, 6.058461], [0.0, 0.0, 0.0], [2.762, 2.762, 0.0], [0.0, 0.0, 4.038974], [2.762, 2.762, 4.038974], [2.762, 0.0, 2.019487], [0.0, 2.762, 2.019487], [2.762, 0.0, 6.058461], [0.0, 2.762, 6.058461]]}, "structure_after_relaxing_A": {"symbols": ["O", "O", "O", "O", "O", "O", "O", "O", "O", "O", "O", "O", "Hf", "Hf", "Hf", "Hf", "Ca", "Ca", "Ca", "Ca"], "cell": [[5.524, 0.0, 0.0], [0.0, 5.524, 0.0], [0.0, 0.0, 8.079605]], "positions": [[1.069618, 1.689162, 7.64146], [3.831618, 1.072838, 0.438145], [1.692382, 4.451162, 7.64146], [4.454382, 3.834838, 0.438145], [0.550445, 0.196081, 2.019901], [2.211555, 2.958081, 2.019901], [1.069618, 1.689162, 4.477948], [3.831618, 1.072838, 3.601658], [1.692382, 4.451162, 4.477948], [4.454382, 3.834838, 3.601658], [4.973555, -0.196081, 6.059704], [3.312445, 2.565919, 6.059704], [-0.0, -0.0, -0.0], [2.762, 2.762, -0.0], [0.0, -0.0, 4.039803], [2.762, 2.762, 4.039803], [2.818303, -0.25566, 2.019901], [-0.056303, 2.50634, 2.019901], [2.705697, 0.25566, 6.059704], [0.056303, 3.01766, 6.059704]]}}], "superlattice": {"thicknesses_A": {"AgNb₀.₇₅Sb₀.₂₅O₃": 21.6, "CaHfO₃": 26.3}, "atoms_held": [1, 3, 6, 8, 11, 14, 17, 20, 23, 26, 29, 31, 34, 36, 39, 42, 45, 48, 51, 53, 56, 59, 63, 66, 70, 73, 76, 79, 82, 85, 89, 92, 95, 98, 102, 105, 108, 111, 115, 118], "structure_before_relaxing_A": {"symbols": ["O", "O", "O", "O", "O", "O", "O", "O", "O", "O", "O", "O", "O", "O", "O", "O", "O", "O", "O", "O", "O", "O", "O", "O", "O", "O", "O", "O", "O", "O", "O", "O", "O", "Nb", "Nb", "Nb", "Nb", "Nb", "Nb", "Nb", "Nb", "Sb", "Sb", "Sb", "Ag", "Ag", "Ag", "Ag", "Ag", "Ag", "Ag", "Ag", "Ag", "Ag", "Ag", "O", "O", "O", "O", "O", "O", "O", "O", "O", "O", "O", "O", "O", "O", "O", "O", "O", "O", "O", "O", "O", "O", "O", "O", "O", "O", "O", "O", "O", "O", "O", "O", "O", "O", "O", "O", "O", "O", "O", "Hf", "Hf", "Hf", "Hf", "Hf", "Hf", "Hf", "Hf", "Hf", "Hf", "Hf", "Hf", "Hf", "Ca", "Ca", "Ca", "Ca", "Ca", "Ca", "Ca", "Ca", "Ca", "Ca", "Ca", "Ca", "Ca"], "cell": [[5.524, 0.0, 0.0], [0.0, 5.524, 0.0], [-0.006677, 0.359956, 47.877286]], "positions": [[1.179109, 1.936551, 47.656734], [1.183358, 1.707488, 7.640746], [1.18093, 1.838381, 15.502044], [3.943345, 1.317695, 8.081984], [3.940917, 1.448588, 15.943282], [1.571551, 4.697154, 47.6566], [1.5758, 4.468091, 7.640612], [1.573372, 4.598984, 15.50191], [4.335786, 4.078298, 8.08185], [4.333358, 4.209191, 15.943148], [0.309577, 0.037678, 1.967102], [0.307149, 0.168571, 9.8284], [0.304721, 0.299464, 17.689698], [2.421971, 2.797934, 1.971889], [2.419543, 2.928827, 9.833187], [2.417115, 3.05972, 17.694485], [1.580005, 1.255586, 4.174734], [1.577577, 1.386479, 12.036032], [1.575149, 1.517372, 19.89733], [4.332573, 1.642536, 3.689177], [4.330145, 1.773429, 11.550475], [4.327717, 1.904322, 19.411773], [1.188999, 4.012357, 4.17212], [1.186571, 4.14325, 12.033418], [1.184143, 4.274143, 19.894716], [3.941568, 4.399307, 3.686564], [3.93914, 4.5302, 11.547862], [3.936712, 4.661093, 19.40916], [5.211995, 0.093215, 5.894196], [5.209567, 0.224108, 13.755494], [3.099601, 2.856959, 5.889409], [3.097173, 2.987852, 13.750707], [3.094745, 3.118745, 21.612005], [-0.0, -0.0, 0.0], [5.521572, 0.130893, 7.861298], [5.519144, 0.261786, 15.722596], [2.759572, 2.892893, 7.861298], [2.757144, 3.023786, 15.722596], [5.522786, 0.065447, 3.930649], [5.520358, 0.19634, 11.791947], [5.51793, 0.327233, 19.653245], [2.760786, 2.827447, 3.930649], [2.758358, 2.95834, 11.791947], [2.75593, 3.089233, 19.653245], [2.741198, 0.033481, 1.953352], [2.73877, 0.164374, 9.81465], [2.736342, 0.295267, 17.675948], [0.001114, 2.804661, 1.961879], [-0.001314, 2.935554, 9.823177], [5.520258, 3.066447, 17.684475], [2.780374, 0.097412, 5.907946], [2.777946, 0.228305, 13.769244], [5.520458, 2.850232, 5.899419], [5.51803, 2.981125, 13.760717], [5.515602, 3.112018, 21.622015], [1.062941, 2.049118, 23.200326], [1.062941, 2.049118, 31.279931], [1.062941, 2.049118, 39.359536], [3.824941, 1.432794, 24.076616], [3.824941, 1.432794, 32.156221], [3.824941, 1.432794, 40.235826], [3.831618, 1.072838, 0.438145], [1.685705, 4.811118, 23.200326], [1.685705, 4.811118, 31.279931], [1.685705, 4.811118, 39.359536], [4.447705, 4.194794, 24.076616], [4.447705, 4.194794, 32.156221], [4.447705, 4.194794, 40.235826], [4.454382, 3.834838, 0.438145], [0.543768, 0.556037, 25.658372], [0.543768, 0.556037, 33.737977], [0.543768, 0.556037, 41.817582], [2.204878, 3.318037, 25.658372], [2.204878, 3.318037, 33.737977], [2.204878, 3.318037, 41.817582], [1.062941, 2.049118, 28.116419], [1.062941, 2.049118, 36.196024], [1.062941, 2.049118, 44.275629], [3.824941, 1.432794, 27.240129], [3.824941, 1.432794, 35.319734], [3.824941, 1.432794, 43.399339], [1.685705, 4.811118, 28.116419], [1.685705, 4.811118, 36.196024], [1.685705, 4.811118, 44.275629], [4.447705, 4.194794, 27.240129], [4.447705, 4.194794, 35.319734], [4.447705, 4.194794, 43.399339], [4.966878, 0.163875, 21.61857], [4.966878, 5.687875, 29.698175], [4.966878, 5.687875, 37.77778], [4.966878, 5.687875, 45.857385], [3.305768, 2.925875, 29.698175], [3.305768, 2.925875, 37.77778], [3.305768, 2.925875, 45.857385], [5.517323, 0.359956, 23.638471], [5.517323, 0.359956, 31.718076], [5.517323, 0.359956, 39.797681], [2.755323, 3.121956, 23.638471], [2.755323, 3.121956, 31.718076], [2.755323, 3.121956, 39.797681], [2.762, 2.762, -0.0], [5.517323, 0.359956, 27.678274], [5.517323, 0.359956, 35.757879], [5.517323, 0.359956, 43.837484], [2.755323, 3.121956, 27.678274], [2.755323, 3.121956, 35.757879], [2.755323, 3.121956, 43.837484], [2.811626, 5.628296, 25.658372], [2.811626, 5.628296, 33.737977], [2.811626, 5.628296, 41.817582], [5.46102, 2.866296, 25.658372], [5.46102, 2.866296, 33.737977], [5.46102, 2.866296, 41.817582], [2.69902, 0.615616, 21.61857], [2.69902, 0.615616, 29.698175], [2.69902, 0.615616, 37.77778], [2.69902, 0.615616, 45.857385], [0.049626, 3.377616, 29.698175], [0.049626, 3.377616, 37.77778], [0.049626, 3.377616, 45.857385]]}, "structure_after_relaxing_A": {"symbols": ["O", "O", "O", "O", "O", "O", "O", "O", "O", "O", "O", "O", "O", "O", "O", "O", "O", "O", "O", "O", "O", "O", "O", "O", "O", "O", "O", "O", "O", "O", "O", "O", "O", "Nb", "Nb", "Nb", "Nb", "Nb", "Nb", "Nb", "Nb", "Sb", "Sb", "Sb", "Ag", "Ag", "Ag", "Ag", "Ag", "Ag", "Ag", "Ag", "Ag", "Ag", "Ag", "O", "O", "O", "O", "O", "O", "O", "O", "O", "O", "O", "O", "O", "O", "O", "O", "O", "O", "O", "O", "O", "O", "O", "O", "O", "O", "O", "O", "O", "O", "O", "O", "O", "O", "O", "O", "O", "O", "O", "Hf", "Hf", "Hf", "Hf", "Hf", "Hf", "Hf", "Hf", "Hf", "Hf", "Hf", "Hf", "Hf", "Ca", "Ca", "Ca", "Ca", "Ca", "Ca", "Ca", "Ca", "Ca", "Ca", "Ca", "Ca", "Ca"], "cell": [[5.524, 0.0, 0.0], [0.0, 5.524, 0.0], [-0.006677, 0.359956, 47.877286]], "positions": [[1.129899, 1.868076, 47.394458], [1.183358, 1.707488, 7.640746], [1.174019, 1.835609, 15.523088], [3.943345, 1.317695, 8.081984], [3.907597, 1.432436, 15.961521], [1.566389, 4.696976, 47.379343], [1.5758, 4.468091, 7.640612], [1.562835, 4.593445, 15.474084], [4.335786, 4.078298, 8.08185], [4.348942, 4.184104, 15.933797], [0.344864, 0.052213, 1.936158], [0.307149, 0.168571, 9.8284], [0.295105, 0.227311, 17.679293], [2.385239, 2.795668, 2.018596], [2.419543, 2.928827, 9.833187], [2.394834, 3.113032, 17.697205], [1.576093, 1.249356, 4.201274], [1.577577, 1.386479, 12.036032], [1.589745, 1.533447, 19.887677], [4.333581, 1.630116, 3.694356], [4.330145, 1.773429, 11.550475], [4.333099, 1.930757, 19.345001], [1.191704, 4.020207, 4.193214], [1.186571, 4.14325, 12.033418], [1.228859, 4.349337, 19.991735], [3.955973, 4.391261, 3.683701], [3.93914, 4.5302, 11.547862], [3.86789, 4.75056, 19.469806], [5.20719, 0.092016, 5.896367], [5.209567, 0.224108, 13.755494], [3.10539, 2.858553, 5.894058], [3.097173, 2.987852, 13.750707], [3.142621, 3.004052, 21.557937], [-0.017691, 0.011888, -0.016232], [5.521572, 0.130893, 7.861298], [5.482871, 0.396957, 15.728635], [2.759572, 2.892893, 7.861298], [2.771012, 3.165653, 15.710185], [5.528249, 0.059448, 3.93481], [5.520358, 0.19634, 11.791947], [5.510934, 0.358937, 19.663811], [2.759904, 2.821279, 3.937374], [2.758358, 2.95834, 11.791947], [2.757961, 3.125563, 19.638705], [2.730151, -0.001588, 1.956889], [2.73877, 0.164374, 9.81465], [2.699932, 0.335631, 17.665272], [0.0092, 2.755962, 1.958707], [-0.001314, 2.935554, 9.823177], [5.533077, 3.110767, 17.696315], [2.783799, 0.091676, 5.910498], [2.777946, 0.228305, 13.769244], [5.52136, 2.845294, 5.898668], [5.51803, 2.981125, 13.760717], [5.500146, 3.189472, 21.712947], [1.028948, 2.110527, 23.394185], [1.062941, 2.049118, 31.279931], [1.064103, 2.04983, 39.359304], [3.848015, 1.457626, 23.976554], [3.824941, 1.432794, 32.156221], [3.827232, 1.43597, 40.239814], [3.845915, 0.96254, 0.151045], [1.811548, 4.935409, 23.312469], [1.685705, 4.811118, 31.279931], [1.684795, 4.81192, 39.359477], [4.408211, 4.265582, 24.151297], [4.447705, 4.194794, 32.156221], [4.446502, 4.19911, 40.241831], [4.535722, 3.78712, 0.150746], [0.541707, 0.543238, 25.671376], [0.543768, 0.556037, 33.737977], [0.545484, 0.557856, 41.815621], [2.229328, 3.317494, 25.666068], [2.204878, 3.318037, 33.737977], [2.205663, 3.318715, 41.814226], [1.087035, 2.033403, 28.127015], [1.062941, 2.049118, 36.196024], [1.041216, 2.071099, 44.257923], [3.836441, 1.428874, 27.225834], [3.824941, 1.432794, 35.319734], [3.82622, 1.432152, 43.410547], [1.686911, 4.79697, 28.130799], [1.685705, 4.811118, 36.196024], [1.706936, 4.833774, 44.252065], [4.474917, 4.17741, 27.265216], [4.447705, 4.194794, 35.319734], [4.450346, 4.197635, 43.420815], [5.135697, 0.365287, 21.560787], [4.964974, 5.690227, 29.703185], [4.966878, 5.687875, 37.77778], [5.024516, 5.714462, 45.870936], [3.31577, 2.920696, 29.703747], [3.305768, 2.925875, 37.77778], [3.261638, 2.93654, 45.850632], [5.57014, 0.331205, 23.676889], [5.517323, 0.359956, 31.718076], [5.516259, 0.362317, 39.791895], [2.738721, 3.131049, 23.662514], [2.755323, 3.121956, 31.718076], [2.756433, 3.12356, 39.795311], [2.783008, 2.786025, 0.001669], [5.522383, 0.357311, 27.690635], [5.517323, 0.359956, 35.757879], [5.533944, 0.361791, 43.821141], [2.773042, 3.12382, 27.685978], [2.755323, 3.121956, 35.757879], [2.74569, 3.119343, 43.832799], [2.836326, 5.643315, 25.611574], [2.811626, 5.628296, 33.737977], [2.816126, 5.627756, 41.822438], [5.479867, 2.862898, 25.644309], [5.46102, 2.866296, 33.737977], [5.459292, 2.870613, 41.824427], [2.807727, 0.477685, 21.627282], [2.69663, 0.616874, 29.698308], [2.69902, 0.615616, 37.77778], [2.71731, 0.596413, 45.876151], [0.058503, 3.377456, 29.688868], [0.049626, 3.377616, 37.77778], [0.028915, 3.366044, 45.881016]]}}, "run_times": ["r²SCAN relaxation of a strained layer in the DFT code, 4 runs (20 atoms): 33 to 88 s each on 16 vCPUs (AMD EPYC, Intel Xeon).", "r²SCAN bands and permittivity of a strained layer in the DFT code, 2 runs (20 atoms): 65 to 213 s each on 16 vCPUs (AMD EPYC, Intel Xeon).", "r²SCAN, HSE06, dielectric-dependent hybrid and spin–orbit levels of a strained layer in the DFT code, 2 runs (20 atoms): 189 to 218 s each on 16 vCPUs (AMD EPYC).", "r²SCAN relaxation of the superlattice (120 atoms): 471 s on 16 vCPUs (Intel Xeon)."]}